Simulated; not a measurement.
{"formula": "Na4Ga3Ge3O12Cl", "space_group": "P-43n", "property": "lattice thermal conductivity", "of": {"temperature_K": 300}, "method": {"name": "the phonons' Boltzmann equation with three-phonon, four-phonon and isotope scattering, and wave-like tunnelling between branches, on forces from r²SCAN", "program": "The DFT code, phono3py 4.13 and FourPhonon 1.3, with our own scripts for the force constants", "known_error": "In our test of r²SCAN near 300 K on 44 crystals that are bonded in three dimensions, it lay typically 13% above single crystals' measured values and 50% above polycrystals', and one in ten was off by a factor of 2."}, "notes": ["The crystal is taken as perfectly ordered, and any mixing of its elements on one kind of site, as in a solid solution, would usually lower the conductivity, and greatly if their masses differ widely.", "The conductivity is a mean over directions, for the perfect lattice as it is at 0 K, whether or not that survives to this temperature.", "The force constants were fitted to the forces in 32 randomly displaced supercells, with Born charges found by perturbation theory with r²SCAN.", "The strongest bonds set the cubic forces' share, which says little of a loosely held atom.", "The carriers' medians are weighted by the heat that each mode carries, and that of the free path needn't be the product of the other two. These medians follow whichever modes still carry the heat, so more scattering can raise them.", "Branches are counted from the lowest at each wavevector.", "The phonons' mesh has 125 wavevectors, and a listed mode's share of the heat is that of all its equivalent wavevectors together. The modes nearest Γ also stand for the longer waves that the mesh misses, so their shares, and those of the lowest frequencies, depend on the mesh.", "Tunnelling between branches is in the conductivity, and is left out of the shares of the heat and of the medians.", "Wavevectors q are in the reciprocal axes of the conventional cell.", "The remaining notes are on the crystal's structure and ground state.", "The gap in r²SCAN is typically 20 to 30% too narrow, by our tests."], "structure": {"cell": {"a": 9.115}, "sites": [["Na", "8e", 0.1694, 0.1694, 0.1694], ["Ga", "6c", 0.25, 0.5, 0], ["Ge", "6d", 0.25, 0, 0.5], ["O", "24i", 0.0826, 0.3618, 0.6454], ["Cl", "2a", 0, 0, 0]], "relaxed_in": "r²SCAN", "starting_structure": "a calculated one from the Materials Cloud three-dimensional crystals database, as copied in the data set Massive Atomic Diversity"}, "values": {"conductivity_W_per_m_K": 4.1, "isotopically_pure_conductivity_W_per_m_K": 4.1, "conductivity_in_100_nm_grains_W_per_m_K": 2.4, "frequency_below_which_heat_is_carried_in_100_nm_grains_cm-1": {"50%": 50, "90%": 134}, "percent_of_heat_by_the_lowest_three_branches_in_100_nm_grains": 63, "lattice_thermal_diffusivity_mm2_per_s": 2.1, "isochoric_heat_capacity_MJ_per_m3_K": 1.92, "heat_carriers": {"median_free_path_nm": 65, "median_speed_km_per_s": 2.4, "median_lifetime_ps": 21, "percent_of_heat_capacity_that_carries_half_the_heat": 0.62}, "frequency_below_which_heat_is_carried_cm-1": {"50%": 37, "90%": 91}, "percent_of_heat_by_frequency_cm-1": {"0 to 20": 20, "20 to 40": 37, "40 to 60": 25, "60 to 80": 7, "80 to 100": 2, "100 to 120": 2, "120 to 140": 2, "140 to 160": 1, "over 160": 4}, "percent_of_heat_by_branch": {"1": 32, "2": 30, "3": 15, "4": 6, "5": 3, "6": 1, "7 to 138": 13}, "modes_that_carry_the_most_heat": [{"branch": 1, "at": "q = (1/5, 0, 0)", "equivalent_wavevectors": 6, "frequency_cm-1": 20, "speed_km_per_s": 2.7, "lifetime_ps": 100, "percent_of_heat": 10.0}, {"branch": 2, "at": "q = (1/5, 0, 0)", "equivalent_wavevectors": 6, "frequency_cm-1": 20, "speed_km_per_s": 2.7, "lifetime_ps": 100, "percent_of_heat": 10.0}, {"branch": 2, "at": "q = (1/5, 1/5, 0)", "equivalent_wavevectors": 12, "frequency_cm-1": 29, "speed_km_per_s": 2.6, "lifetime_ps": 53, "percent_of_heat": 8.0}, {"branch": 1, "at": "q = (1/5, 1/5, 0)", "equivalent_wavevectors": 12, "frequency_cm-1": 22, "speed_km_per_s": 2.1, "lifetime_ps": 64, "percent_of_heat": 6.2}, {"branch": 3, "at": "q = (1/5, 0, 0)", "equivalent_wavevectors": 6, "frequency_cm-1": 35, "speed_km_per_s": 4.6, "lifetime_ps": 20, "percent_of_heat": 5.7}, {"branch": 1, "at": "q = (2/5, 1/5, 0)", "equivalent_wavevectors": 24, "frequency_cm-1": 37, "speed_km_per_s": 2.4, "lifetime_ps": 28, "percent_of_heat": 5.6}, {"branch": 3, "at": "q = (1/5, 1/5, 0)", "equivalent_wavevectors": 12, "frequency_cm-1": 52, "speed_km_per_s": 4.7, "lifetime_ps": 11, "percent_of_heat": 5.4}, {"branch": 2, "at": "q = (2/5, 1/5, 1/5)", "equivalent_wavevectors": 24, "frequency_cm-1": 44, "speed_km_per_s": 2.4, "lifetime_ps": 19, "percent_of_heat": 3.7}], "heat_capacity_weighted_anharmonic_linewidth_percent_of_frequency": 2.3, "cubic_forces_at_classical_thermal_displacements_percent_of_harmonic": 17, "four_phonon_percent_of_heat_carrying_phonons_scattering": 11, "tunnelling_percent_of_conductivity": 11}, "ground_state": {"method": "r²SCAN", "program": "dft", "energy_above_hull_meV_per_atom": 0, "magnetic_order": "none"}, "notes_on_the_results": {"notes": ["The conductivity would be 11% higher without four-phonon scattering, and unchanged in the relaxation-time approximation.", "Our own correction for the longest sound waves, which phono3py's mesh samples poorly, gives 18% of the conductivity.", "The grains' walls are taken to scatter every phonon. The conductivity in grains includes 0.43 W/(m K) of tunnelling, which was calculated again with the walls' scattering added to the modes' widths.", "Tunnelling isn't calculated again for the mean values without four-phonon scattering and with one isotope of each element, but is held at 0.44 W/(m K).", "By the fitted force constants, the lowest optical mode at Γ is 76 cm⁻¹, with 32% of its kinetic energy on Cl, 29% on Na, 17% on O and 15% on Ga; and the lowest mode of the waves that double the cell, at M, is 46 cm⁻¹, with 32% of its kinetic energy on Ga, 31% on Ge, 24% on O and 13% on Na. A mode can be low because its atoms are heavy, so these shares needn't show which atom is held most loosely.", "A separate calculation of its harmonic spectrum, by frozen waves, found no imaginary mode at its own wavevectors."]}, "run_times": {"this_property": ["Drawing of randomly displaced supercells: 3 s on 4 vCPUs (AMD EPYC).", "r²SCAN single point, 36 runs: from 11 s (138 atoms, 1 k-point) to 74 s (230 atoms, 4 k-points) on 16 vCPUs (AMD EPYC), summing to 16 min.", "r²SCAN DFPT permittivity and Born charges with their ground state (46 atoms, 3×3×3 k-mesh, further k-points of its own for the field's response): 28 s on 16 vCPUs (AMD EPYC).", "phono3py and FourPhonon, phonon Boltzmann transport with three-phonon scattering and randomly sampled four-phonon processes, after a fit of force constants to given forces (46 atoms, 125 three-phonon q-points): 4.0 min on 16 vCPUs (AMD EPYC).", "Together these used 5.4 vCPU-hours."]}}